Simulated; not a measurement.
{"formula": "GaSn", "space_group": "Cmcm", "property": "Bader charges", "method": {"name": "r²SCAN, with Bader's analysis of the density", "program": "our DFT code", "known_error": "In our tests on over 100 crystals, our DFT code's and VASP's mean charges of an element differed by 0.01 e in the median, and by about 0.3 e at most, in perchlorates, where our DFT code's match a calculation with all the electrons."}, "notes": ["A Bader charge is not an oxidation state: in a salt it's usually smaller, and in an alloy it also counts how the atoms share the space.", "Our own script averages the atoms' charges, and gives any maximum of the density on a bond between two like atoms of a non-metal or metalloid to those atoms.", "Electrons between the atoms, as in an electride, count as an atom's unless the density has a maximum there.", "The values leave out spin–orbit coupling.", "The remaining notes are on the crystal's structure and ground state.", "r²SCAN puts grey tin, the reference for Sn, about 0.1 eV per atom too far below white tin, the metal (against the real difference in Mehl et al., arXiv:2010.07168). So a metal's formation energy can be about 0.1 eV too high for each Sn atom, as our fit to measured intermetallics also finds, with a wide scatter. That changes its energy above the hull only where elemental Sn is a competing phase."], "values": {"mean_charges_e": {"Ga": -0.02, "Sn": 0.02}, "mean_basin_volumes_Å3": {"Ga": 19.4, "Sn": 27.0}}, "structure": {"cell": {"a": 3.013, "b": 17.901, "c": 3.442}, "sites": [["Ga", "4c", 0, 0.2063, 0.25], ["Sn", "4c", 0, 0.9261, 0.25]], "relaxed_in": "r²SCAN", "starting_structure": "a calculated one from the Alexandria database"}, "ground_state": {"method": "r²SCAN", "program": "our DFT code", "energy_above_hull_meV_per_atom": 142, "magnetic_order": "none"}, "notes_on_the_results": {"notes": ["The remaining notes are on the crystal's structure and ground state.", "The crystal's relaxation began in space group P2_1/m with 4 atoms in the primitive cell, and ended within 0.03 Å of the higher symmetry of space group Cmcm."]}, "run_times": {"this_property": ["Our DFT code, r²SCAN single point with Bader charges (4 atoms, 2,376 k-points): 13 s on 16 vCPUs (Intel Xeon)."]}}